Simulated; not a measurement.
{"formula": "SrB6", "space_group": "Pm-3m", "property": "surface energy and work function", "of": {"face": "(1 0 0)", "termination": "half a plane of Sr, with B at 0.85 Å beneath it as cut"}, "method": {"name": "r²SCAN on a slab", "program": "dft", "known_error": "In our r²SCAN tests, work functions were 0.2 eV too low on average and up to 0.7 (37 faces of 16 crystals), and five elements' mean surface energies within 21% of measurement; compounds' are untested."}, "notes": ["The surface stress is rough: in our test on one face of a metal, it went from 0.8 to 1.9 N/m with the mesh and the thickness.", "The cut leaves half of one plane on each side, and a face that ends in a whole plane can have very different values.", "The cut breaks 68.4 Sr–B (3.08 Å) and 5.7 B–B (1.70 Å) bonds per nm², for the two new faces together.", "The slab is bare and stoichiometric. A learned potential (PET-OMat) chose its cut and starting positions, from which r²SCAN relaxed it. A reconstruction may have been missed, and no other thickness was tried."], "caution": "The crystal's structure or ground state is in some doubt; see the notes after the results.", "values": {"surface_energy_J_per_m2": 2.74, "work_function_eV": 3.08, "tensile_surface_stress_averaged_over_directions_N_per_m": -0.6, "outer_atoms_move_out_from_slab_middle_A": {"Sr": -0.22}}, "measured": ["Measured on SrB6 (Pm-3m): work function 2.7 eV (effective Richardson value, thermionic emission).", "Measured on SrB6 (Pm-3m): work function 2.67 eV (thermionic emitter).", "Measured on SrB6 (Pm-3m): work function 2.67 eV (Richardson constant 0.14 A/cm2K2)."], "structure": {"cell": {"a": 4.189}, "sites": [["Sr", "1a", 0, 0, 0], ["B", "6f", 0.2035, 0.5, 0.5]], "relaxed_in": "r²SCAN", "starting_structure": "a measured one from the Crystallography Open Database", "slab": {"atoms": 56, "thickness_A": 16.8, "surface_cell": {"a": 5.92, "b": 5.92, "gamma": 90.0}}}, "ground_state": {"method": "r²SCAN", "program": "dft", "energy_above_hull_meV_per_atom": 0, "magnetic_order": "none"}, "notes_on_the_results": {"notes": ["Another cut of this face gives 2.39 J/m², as the mean of its two sides.", "The remaining notes are on the crystal's structure and ground state.", "The ground state's bands, in r²SCAN, touch or overlap only slightly, and that functional can close a real gap."]}, "run_times": {"this_property": ["The learned potential PET-OMat, first guess at the structure, which DFT may not use (7 atoms): 7 s on 4 vCPUs (AMD EPYC).", "The learned potential PET-OMat, screening and relaxations of candidate slabs, 3 runs (at most 128 atoms): from 44 s (1 face) to 3.4 min (7 faces) on 16 vCPUs, summing to 5.0 min.", "r²SCAN relaxation in a fixed cell, 4 runs (cell with vacuum): from 12 s (35 atoms, 49 k-points, 4 steps) to 41 s (56 atoms, 35 k-points, 7 steps) on 16 vCPUs (AMD EPYC), summing to 92 s.", "r²SCAN single point, 5 runs: from 12 s (35 atoms, 100 k-points, cell with vacuum) to 42 s (56 atoms, 70 k-points, cell with vacuum) on 16 vCPUs (AMD EPYC), summing to 1.9 min.", "r²SCAN single point (7 atoms, 2,704 k-points): 17 s on 4 vCPUs (AMD EPYC).", "r²SCAN single point (7 atoms, 2,700 k-points): 24 s on 4 vCPUs (Intel Xeon 6975P-C).", "r²SCAN single point (14 atoms, 1,600 k-points): 9 s on 16 vCPUs (AMD EPYC).", "r²SCAN single point with band energies, 2 runs (cell with vacuum): 18 s (28 atoms, 169 k-points, bands at 23 k-points) and 48 s (56 atoms, 70 k-points, bands at 22 k-points) on 16 vCPUs (AMD EPYC).", "Together these used 2.6 vCPU-hours.", "These runs were for 4 cuts of its faces together."]}}